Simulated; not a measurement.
{"formula": "LaMg5Sn2", "space_group": "Immm", "property": "orbital make-up of the electronic states", "method": {"name": "r²SCAN, with Löwdin's projections of the states", "program": "our DFT code", "known_error": "In our tests on 61 crystals, our DFT code and VASP agreed within 0.05 eV on a centre and 1 point on a share nine times in ten, but another choice of orbitals often changes a share by 10 to 60% of itself, and typically moves a centre by 0.1 eV, or by 0.3 for an early metal's d and 0.7 for a metal's p."}, "notes": ["Our DFT code projects the states on free atoms' orbitals, made orthogonal by Löwdin's method, and our own script averages over energy, so counts and shares are approximate.", "A shell's centre is the mean energy of the middle 80% of its filled states, over all its element's atoms, and its marks are the means around their 10% and 90% points. Its count includes its share of the bonds, so a formally empty shell has one too.", "Energies are from the Fermi level, and states are counted down to −12 eV, or −17 for La 5d, Sn 5s and Sn 5p. A shell may have gaps between its marks, so its centre is a mean and needn't be a level. Weight in a distant band can pull a mark far out, and the centre too.", "Densities of states are of both spins, and are converged to about 5%, except beside narrow peaks and in dips. Those at the Fermi level are averaged over about 0.1 eV, so beside a steep edge they take in its tail.", "The d shell of La is wide enough to take in part of the neighbours' states, so its weight in the filled states and at the Fermi level can be too high.", "The f shell of La is empty in the free atom, so its count is mixed in from other states, and its weight in the filled states and at the Fermi level depends much on the projection.", "These states are calculated without spin–orbit coupling, which would split Sn 5p."], "caution": "Some of these results are doubtful; see the notes after them.", "structure": {"cell": {"a": 4.448, "b": 8.645, "c": 10.713}, "sites": [["La", "2a", 0, 0, 0], ["Mg", "2d", 0.5, 0, 0.5], ["Mg", "8l", 0, 0.1819, 0.3546], ["Sn", "4j", 0.5, 0, 0.2313]], "relaxed_in": "r²SCAN", "starting_structure": "a calculated one from the Alexandria database"}, "values": {"filled_shells": {"La 5d": {"electrons_per_atom": 2.4, "centre_eV": -2.0, "lower_mark_eV": -5.7, "upper_mark_eV": -0.3}, "La 4f": {"electrons_per_atom": 0.2, "centre_eV": -1.3, "lower_mark_eV": -3.5, "upper_mark_eV": -0.2}, "Sn 5s": {"electrons_per_atom": 1.6, "centre_eV": -7.97, "lower_mark_eV": -8.9, "upper_mark_eV": -3.9}, "Sn 5p": {"electrons_per_atom": 4.1, "centre_eV": -2.79, "lower_mark_eV": -4.7, "upper_mark_eV": -1.2}}, "states_at_the_fermi_level_per_eV_per_atom": 0.38, "mean_states_per_eV_per_atom_in_ranges_from_the_fermi_level": {"−1.5 to 0 eV": 0.34, "−0.3 to 0 eV": 0.31, "0 to 0.3 eV": 0.42, "0 to 1.5 eV": 1.1}, "shares_at_the_fermi_level_percent": {"La 5d": 38, "Sn 5p": 8, "La 4f": 3, "Sn 5s": 3, "the rest": 48}, "states_at_the_fermi_level_per_eV_per_atom_of_its_element": {"La 5d": 1.15, "La 4f": 0.095, "Sn 5s": 0.043, "Sn 5p": 0.12}}, "ground_state": {"method": "r²SCAN", "program": "our DFT code", "energy_above_hull_meV_per_atom": 77, "magnetic_order": "none"}, "notes_on_the_results": {"notes": ["Within 1.5 eV of the Fermi level the density of states, per eV and atom and averaged over about 0.1 eV, is highest (4.33) at the upper end of that range. Within 1.5 eV of the Fermi level it is lowest (0.23) at −0.35 eV.", "The rest of the states lies in shells that aren't named, such as most elements' outer s, or in no orbital, as between the atoms. At the Fermi level it is so large that the named shells are a poor description. Most metals' empty p shells aren't projected on, so their neighbours' counts and shares take in part of that weight."]}, "run_times": {"this_property": ["Our DFT code, r²SCAN single point with density of states (8 atoms, 9×9×9 k-mesh, 17×17×17 k-mesh for the density of states): 46 s on 16 vCPUs (AMD EPYC)."]}}